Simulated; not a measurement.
{"formula": "WSeS", "space_group": "P-3m1", "property": "vacancy", "of": {"defect": "S vacancy", "charge": 0}, "method": {"name": "r²SCAN+rVV10 supercell, relaxed in a fixed cell", "program": "our DFT code", "known_error": "In 25 pure metals the vacancy's energy was 0.3 eV from the measured one on average and up to 1.1 eV off, and five vacancies other than O's in compounds with a gap were 0.2 to 1.1 eV too low; no alloy or metallic compound was checked, and of magnetic compounds only two oxides, whose O vacancies were 0.3 and 0.9 eV too high."}, "notes": ["It is in a supercell of 72 atoms that repeats every 11.2 Å.", "In the compound the chemical potential of S is at most its element's, and wherever it is lower, the vacancy costs less by as much.", "Only the neutral defect was calculated, though in a crystal with a gap a charged one may cost less.", "The values leave out spin–orbit coupling."], "caution": "The crystal's structure or ground state is in some doubt; see the notes after the results.", "values": {"formation_energy_with_its_atom_put_in_its_element_eV": 3.5, "the_same_with_no_atom_moved_eV": 3.69, "element_as": "orthorhombic S₈ (space group Fddd)", "change_of_net_moment_muB": 0.0}, "structure": {"cell": {"a": 3.234, "c": 12.83}, "sites": [["W", "2d", "1/3", "2/3", 0.2402], ["Se", "2d", "1/3", "2/3", 0.6274], ["S", "2d", "1/3", "2/3", 0.879]], "relaxed_in": "r²SCAN+rVV10", "starting_structure": "a calculated one from the Materials Project"}, "ground_state": {"method": "r²SCAN+rVV10", "program": "our DFT code", "energy_above_hull_meV_per_atom": 11, "magnetic_order": "none"}, "notes_on_the_results": {"notes": ["Relaxing moves the nearest atoms: 3 W by 0.04 Å inwards on average.", "The crystal's gap in r²SCAN+rVV10 is 0.98 eV, and the vacancy leaves no level deep in it, and no free electrons or holes. Its empty levels lie down to about 0.1 eV under the conduction band, and its filled levels lie in the valence band or near it, so any electrons that it frees lie that low, which doesn't rule out a deep donor.", "A learned potential (PET-OMat) gave DFT its first guess, and found no other low minimum by pushing the atoms around this vacancy.", "The remaining notes are on the crystal's structure and ground state.", "Only estimates put some other structures of this formula higher, so one may still be lower. They rest on stored DFT results in VASP's r²SCAN+rVV10, shifted by a fit to the scale of our DFT code's r²SCAN+rVV10. Only the shift depends on structures that a learned potential relaxed.", "At its size, the gap in r²SCAN+rVV10 is typically 20 to 40% too narrow, by our tests, and can be under half the real one."]}, "run_times": {"this_property": ["The learned potential PET-OMat, relaxations of a supercell with a vacancy (71 atoms, 1 defect position): 27 s on 16 vCPUs (Intel Xeon).", "Our DFT code, r²SCAN+rVV10 relaxation in a fixed cell, 2 runs (2×2×2 k-mesh, 5 steps): 35 s (71 atoms) and 65 s (72 atoms) on 16 vCPUs (AMD EPYC).", "Our DFT code, r²SCAN+rVV10 single point, 4 runs (71 atoms): from 24 s (2×2×2 k-mesh) to 72 s (48 k-points) on 16 vCPUs (AMD EPYC), summing to 2.9 min.", "Our DFT code, r²SCAN+rVV10 single point, 2 runs (6 atoms): 4 s (96 k-points) and 6 s (576 k-points) on 4 vCPUs (Intel Xeon 6975P-C).", "Together these used 81 vCPU-minutes.", "Its runs, timed or not, include those on the perfect crystal, but not any shared ones behind its element's energy."]}}